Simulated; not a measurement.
{"subject": "Segregation of Al in place of Cu to the metastable form of the Σ5 (310)[001] symmetric tilt boundary of CuAl2 (θ phase)", "series": ["Guests in place of Cu at the metastable form of the Σ5 (310)[001] symmetric tilt boundary of CuAl2 (θ phase), in which the guest changes", "Al in place of Cu at the grain boundaries of CuAl2 (θ phase), in which the boundary changes"], "method": "Plane-wave PAW r²SCAN, at a cutoff of 450 eV, with no spin–orbit coupling, zero-point energy or entropy. The periodic cell has 168 sites and one guest for every 0.91 nm² of the boundary, 9.6 Å from its images. Its size is fixed, and its second boundary, whose atoms are held, is 13.4 Å away. The learned potential PET-MAD proposed forms at the boundary from 29 starts. r²SCAN relaxed 5 of those forms, mostly the likeliest to be lowest. The perfect crystal, in a cell of 96 sites, was searched likewise. A guest beside a vacancy wasn't tried, and a large one may lie lower there. Relaxations ran to 0.015 eV/Å, looser than the program's default, on 4 k-points with a Gaussian smearing of 0.25 eV. Each energy is a single point on 23 k-points, at a smearing of 0.15 eV, with a search for lower electronic states, extrapolated to no smearing. In those the program solves a few k-points and interpolates to the rest, which isn't its default, and the search's trials take a coarser mesh. The other cells' meshes are about as dense. The other methods are such single points on r²SCAN's lowest structures, scaled to their own volume of CuAl2: PBEsol (360 eV, lengths × 1.0011) and RPBE (360 eV, lengths × 1.0199). Neighbours are an element's atoms up to 1.25 times as far as its nearest. A Bader charge is left out where the program warned that the basins are ill-defined. A segregation energy is a form's energy less that of the guest's lowest form in the perfect crystal, so a negative one means that the boundary binds it. Whether the guest would dissolve or precipitate isn't tested.", "known_errors": "In our tests on 6 cases in conducting compounds, twice the area moved the lowest segregation energy by 0.03 eV on average (3% of the mean size, and at most 0.05 eV), and the change in the work of separation by 0.02 eV on average (2% of the mean size, and at most 0.03 eV). Harder searches on other potentials found a form over 0.05 eV lower, in the bulk or at the boundary, in 1 of 20 random cases, and on the faces in 1 of 20. The wider cells were of NiAl, RuAl and TiN, the searches were in those, ZrN and TaN, and neither had a silicide or an antisite.", "lab_check": "Too few measurements could be compared to pass or fail our segregation energies in conducting compounds. Against the only one, a loosely measured free energy in NiAl, r²SCAN bound the guest too strongly, by 438% of the measured size.", "clean_boundary": {"method": "r²SCAN", "crystal": "θ phase", "sigma": 5, "disorientation_deg": 36.87, "energy_J_m2": 0.562, "excess_volume_A": 0.13, "work_of_separation_J_m2": 2.14, "roomiest_hole_radius_A": 2.15, "roomiest_hole_radius_in_the_bulk_A": 1.85, "repeat_in_coincidence_cells": 1, "found_by": "A search of 3,098 trials on interatomic potentials, ranked by the learned PET-MAD, varied the grains' slide, the boundary's number of atoms and its repeat, at the crystal's composition. r²SCAN relaxed the lowest candidates, and this is the lowest of those that ended soundly, or the simplest that ties with it. "}, "in_the_perfect_crystal": [{"form": "in place of Cu", "r²SCAN": {"site_without_the_guest": {"neighbours": "2 Cu at a mean 2.40 Å and 8 Al at a mean 2.56 Å", "Voronoi_volume_A3": 12.1}, "guest_to_neighbours_A": {"Cu": [2.37, 2.37], "Al": [2.66, 2.66, 2.66, 2.66, 2.66, 2.67, 2.67, 2.67]}, "guest_Voronoi_volume_A3": 13.3, "largest_move_of_the_host_A": 0.11, "guest_Bader_charge_e": 0.18}}], "at_the_boundary": [{"form": "in place of Cu, 0.8 Å from the plane (the roomiest site)", "such_places_per_nm2": 4.39, "r²SCAN": {"site_without_the_guest": {"neighbours": "2 Cu at a mean 2.40 Å and 8 Al at a mean 2.61 Å", "Voronoi_volume_A3": 13.3}, "guest_off_that_site_A": 0.34, "guest_to_neighbours_A": {"Cu": [2.34, 2.46], "Al": [2.56, 2.64, 2.66, 2.67, 2.68, 2.81, 3.04]}, "guest_Voronoi_volume_A3": 15.3, "largest_move_of_the_host_A": 0.29, "segregation_energy_eV": -0.26}}, {"form": "in place of Cu, 2.7 Å from the plane", "such_places_per_nm2": 4.39, "r²SCAN": {"site_without_the_guest": {"neighbours": "2 Cu at a mean 2.40 Å and 8 Al at a mean 2.58 Å", "Voronoi_volume_A3": 12.5}, "guest_to_neighbours_A": {"Cu": [2.35, 2.4], "Al": [2.6, 2.68, 2.71, 2.71, 2.73, 2.74, 2.74, 2.77]}, "guest_Voronoi_volume_A3": 14.0, "largest_move_of_the_host_A": 0.25, "guest_Bader_charge_e": 0.54, "segregation_energy_eV": -0.07}}, {"form": "in place of Cu, 3.0 Å from the plane", "such_places_per_nm2": 4.39, "r²SCAN": {"site_without_the_guest": {"neighbours": "2 Cu at a mean 2.40 Å and 8 Al at a mean 2.57 Å", "Voronoi_volume_A3": 12.3}, "guest_to_neighbours_A": {"Cu": [2.36, 2.42], "Al": [2.62, 2.63, 2.64, 2.64, 2.76, 2.82, 2.86, 2.97]}, "guest_Voronoi_volume_A3": 14.5, "largest_move_of_the_host_A": 0.66, "guest_Bader_charge_e": 0.5, "segregation_energy_eV": -0.04}}, {"form": "in place of Cu, 1.3 Å from the plane (the tightest site)", "such_places_per_nm2": 4.39, "r²SCAN": {"site_without_the_guest": {"neighbours": "2 Cu at a mean 2.40 Å and 8 Al at a mean 2.57 Å", "Voronoi_volume_A3": 12.3}, "guest_to_neighbours_A": {"Cu": [2.34, 2.46], "Al": [2.53, 2.6, 2.66, 2.67, 2.77, 2.78, 2.85, 3.02]}, "guest_Voronoi_volume_A3": 14.5, "largest_move_of_the_host_A": 0.41, "segregation_energy_eV": -0.03}}], "lowest_form": {"segregation_energy_eV": {"r²SCAN": -0.26, "PBEsol": -0.29, "RPBE": -0.21}, "agreement": "The methods agree on the sign. In r²SCAN, PBEsol and RPBE the boundary binds the guest. They span 0.08 eV, or 28% of the largest."}, "cohesion": {"method": "The cell is parted at the weakest cut that was found for the clean boundary (others may be as weak) by 13 Å of vacuum, with a dipole correction, and relaxed. The change in the work of separation is the guest's energy on the faces less that in its lowest form at the boundary (Rice and Wang's measure), so a positive one strengthens it and a negative one embrittles it. This is ideal brittle parting, with no plasticity, and it matters only as far as the guest gathers there. r²SCAN relaxed 3 of the potential's forms on the faces.", "lab_check": "Too few measurements could be compared to pass or fail our changes to cohesion in conducting compounds. r²SCAN had the right sign for 0 of 2 guests that mechanical tests find to strengthen NiAl's boundaries, or for 2 of 2 with the guest left where the cut finds it. No other compound was checked.", "with_the_guest_in_its_lowest_form_on_or_just_under_either_face": {"form": "in place of Cu, 0.2 Å beyond the outermost plane of a face that ends in Al and Cu", "r²SCAN": {"site_without_the_guest": {"neighbours": "2 Cu at a mean 2.40 Å and 5 Al at a mean 2.50 Å"}, "guest_off_that_site_A": 0.46, "guest_to_neighbours_A": {"Cu": [2.39, 2.44], "Al": [2.67, 2.7, 2.79, 2.83, 2.93]}, "largest_move_of_the_host_A": 0.28, "guest_Bader_charge_e": 0.95, "change_in_work_function_eV": -0.1, "segregation_energy_eV": -1.01}, "change_in_work_of_separation_eV_per_guest": {"r²SCAN": -0.75, "PBEsol": -0.65, "RPBE": -0.51}, "at_this_coverage": {"r²SCAN": {"J_m2": -0.13, "percent_of_the_clean_work": -6.2}}, "agreement": "The methods agree on the sign. In r²SCAN, PBEsol and RPBE it lowers the work of separation of the boundary. They span 0.24 eV, or 32% of the largest."}, "with_the_guest_left_where_that_cut_finds_it": "the same form"}, "structure": {"about": "The lowest form at the boundary, relaxed in r²SCAN, in Å, from the guest outwards. The boundary is normal to z.", "cell": [[9.599, 0.0, 0.0], [-2.4, 9.489, 0.0], [0.0, 0.0, 26.826]], "atoms": "Al 0.00 0.00 0.00; Cu -2.31 -0.34 -0.05; Cu 2.44 -0.30 -0.05; Al 1.36 1.10 -1.87; Al 1.22 -2.17 0.88; Al -1.22 1.80 1.52; Al 1.28 0.29 2.33; Al -1.15 -0.27 -2.40; Al -1.18 -1.49 2.06; Al 1.30 -2.05 -1.83; Al -1.16 -3.01 -0.20; Al 1.26 3.33 -0.55; Al -1.13 2.87 -2.20; Al -3.53 1.05 -1.74; Cu 0.08 1.40 -3.94; Al -3.56 0.30 2.19; Al 3.64 1.62 1.38; Al 1.25 3.45 2.14; Al -3.56 -2.18 0.88; Cu 0.05 1.95 3.80; Cu 0.02 -3.81 2.11; Al 3.69 -0.27 -2.32; Al 3.64 -1.45 2.01; Al 1.26 -2.15 3.66; Al -3.53 -2.02 -1.81; Al 1.29 -0.82 -4.19; Al -1.15 -0.22 4.31; Al -1.13 4.36 0.33; Al -1.12 -2.71 -3.50; Al 3.65 -2.95 -0.23; Cu 0.08 -4.34 -1.90; Cu -2.32 1.40 -3.91; Cu 4.82 -0.30 -0.03; Cu -2.37 1.92 3.78; Cu 2.50 1.40 -3.96; Al -3.53 3.35 -0.55; Cu 2.45 1.94 3.78; Cu -2.35 -3.82 2.11; Cu 2.46 -3.80 2.10; Al 3.68 2.89 -2.22; Al 1.28 3.64 -3.61; Cu -2.34 -4.35 -1.91; Cu 2.47 -4.37 -1.91; Al -3.58 3.45 2.15; Al -3.55 -2.11 3.65; Al -3.52 -0.82 -4.18; Al 3.65 -0.23 4.29; Al -1.12 -0.17 -5.54; Al 3.66 4.30 0.35; Al 1.26 0.41 5.50; Al -1.16 4.15 3.67; Al -1.16 -3.53 4.33; Al 3.68 -2.70 -3.49; Al 1.28 -4.03 -4.16; Cu 0.06 -1.85 5.83; Al -3.52 3.64 -3.61; Cu 0.09 -2.39 -5.75; Cu -4.72 1.39 -3.90; Al -1.12 3.06 -5.39; Cu -4.76 1.92 3.77; Al 1.29 1.63 -6.15; Cu 4.82 -3.82 2.10; Cu -2.34 -1.85 5.83; Al -3.56 0.41 5.50; Al -1.14 2.21 6.08; Cu 2.46 -1.85 5.83; Al 1.26 3.53 5.44; Al 3.64 4.14 3.69; Cu -2.31 -2.40 -5.76; Al 3.65 -3.52 4.33; Al 3.70 -0.17 -5.55; Cu 2.49 -2.40 -5.76; Al -3.53 -4.04 -4.16; Cu 4.88 -4.34 -1.89; Al 3.69 3.06 -5.40; Al -3.51 1.63 -6.12; Al -3.55 3.52 5.42; Al -1.12 -0.19 7.32; Al 3.66 2.21 6.07; Al 1.27 -4.10 6.08; Al 1.30 -0.77 -7.38; Al -1.11 -4.62 -6.00; Cu 4.86 -1.85 5.83; Cu 4.89 -2.40 -5.75; Al -1.10 1.03 -7.95; Al -3.53 -4.10 6.08; Al 1.29 1.59 7.91; Al 3.68 -0.19 7.32; Al -3.50 -0.77 -7.38; Al -1.13 -3.43 7.43; Cu 0.09 3.30 -7.61; Al 1.28 -1.62 8.05; Al -1.11 -2.07 -8.02; Al 3.69 -4.62 -6.00; Al 1.29 -3.95 -7.36; Cu 0.08 3.83 7.69; Cu -2.31 3.30 -7.60; Cu 2.49 3.30 -7.61; Al -3.51 1.59 7.91; Al 3.70 1.03 -7.95; Cu -2.32 3.83 7.68; Al -3.52 -1.62 8.05; Cu 2.48 3.83 7.69; Al 3.67 -3.43 7.43; Al -3.51 -3.95 -7.36; Al 3.70 -2.06 -8.02; Al 1.30 1.68 -9.14; Cu -4.71 3.30 -7.61; Cu 0.10 0.03 9.54; Al -1.12 2.23 9.25; Cu 0.10 -0.47 -9.68; Cu -4.72 3.82 7.68; Cu -2.32 0.03 9.54; Cu 2.48 0.02 9.54; Al -3.50 1.68 -9.14; Cu -2.30 -0.47 -9.68; Cu 2.50 -0.47 -9.69; Al -1.11 -2.22 9.82; Al 1.29 -4.03 9.27; Al 3.69 2.23 9.25; Al 1.30 -2.68 -9.76; Al -1.10 -4.52 -9.10; Al -1.11 3.57 -9.78; Cu -4.70 0.03 9.54; Al -3.51 -4.03 9.26; Al -3.50 -2.68 -9.77; Al 3.70 -2.22 9.82; Al 3.70 -4.51 -9.10; Al 1.29 4.11 9.93; Cu 4.90 -0.47 -9.68; Al 3.69 3.57 -9.79; Al -3.51 4.11 9.93; Al 1.30 1.67 11.11; Al -1.10 1.15 -11.23; Al 1.30 -1.47 11.22; Al -1.10 -1.99 -11.29; Al -1.11 0.38 11.70; Al -3.50 1.67 11.11; Al 1.30 2.92 -11.40; Al -3.50 -1.47 11.23; Al 3.70 1.15 -11.23; Al 3.70 -1.99 -11.29; Cu 0.08 -4.22 -11.32; Cu 0.11 -3.74 11.52; Al 1.30 -0.16 -12.05; Al -1.10 3.43 11.60; Al 3.69 0.38 11.69; Al -3.50 2.92 -11.40; Cu -2.28 -4.22 -11.32; Cu -2.31 -3.74 11.53; Cu 2.52 -4.22 -11.32; Cu 2.49 -3.74 11.53; Al -3.50 -0.16 -12.05; Al 3.70 3.43 11.60; Al -1.10 -1.94 12.83; Cu 4.88 -4.22 -11.32; Cu 4.91 -3.74 11.52; Al -1.10 3.64 -12.55; Al 1.30 -2.85 -13.06; Cu 0.12 1.76 13.38; Al 3.70 -1.94 12.83; Al 3.70 3.64 -12.55; Cu -2.32 1.76 13.38; Cu 2.48 1.76 13.38; Al -3.50 -2.85 -13.06; Al 1.30 4.28 13.12; Al -3.50 4.28 13.12; Cu -4.67 1.76 13.38"}, "run_times": ["relaxations with the learned potential PET-MAD, which propose the guest's sites, 3 runs (96 to 168 atoms): 76 to 310 s each on 16 vCPUs (AMD EPYC).", "r²SCAN relaxation, 17 runs (96 to 168 atoms): 84 to 991 s each on 8 vCPUs (AMD EPYC, Intel Xeon).", "r²SCAN single point, with a search for lower electronic states, in the DFT code, 2 runs (96 atoms): 283 to 375 s each on 8 vCPUs (AMD EPYC).", "PBEsol stresses of the perfect crystal, for its lattice, in the DFT code (6 atoms): 51 s on 16 vCPUs (AMD EPYC).", "PBEsol single point, with a search for lower electronic states, in the DFT code, 2 runs (96 atoms): 139 to 158 s each on 8 vCPUs (AMD EPYC).", "RPBE stresses of the perfect crystal, for its lattice, in the DFT code (6 atoms): 49 s on 16 vCPUs (AMD EPYC).", "RPBE single point, with a search for lower electronic states, in the DFT code, 2 runs (96 atoms): 138 to 153 s each on 8 vCPUs (AMD EPYC).", "r²SCAN single point, with a search for lower electronic states, in the DFT code, 4 runs (168 atoms): 27 to 38 s each on one H200.", "r²SCAN single point, with a search for lower electronic states, in the DFT code, 3 runs (168 atoms): 31 to 48 s each on one H100.", "PBEsol single point, with a search for lower electronic states, in the DFT code, 2 runs (168 atoms): 21 s each on one H200.", "PBEsol single point, with a search for lower electronic states, in the DFT code, 2 runs (168 atoms): 19 to 23 s each on one H100.", "RPBE single point, with a search for lower electronic states, in the DFT code (168 atoms): 17 s on one H200.", "RPBE single point, with a search for lower electronic states, in the DFT code, 3 runs (168 atoms): 23 to 26 s each on one H100."]}